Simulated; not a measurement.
{"formula": "MgHgZn2S4", "space_group": "I-42m", "property": "self-trapping of a carrier as a small polaron", "of": {"carrier": "electron"}, "method": {"name": "r²SCAN supercell at one k-point, searched from several distortions in PBEsol, with the carrier's self-interaction avoided by taking its energy from an orbital of the distorted, neutral cell and its forces from a run with a twentieth of it, and corrected for the cell's size", "program": "VASP 6.6.1, with our DFT code for the permittivities, and pydefect 0.10.1 for the correction", "known_error": "In 34 cases in oxides and halides, of which only three were free holes, it agreed with measurement on whether a carrier traps itself."}, "notes": ["The supercell has 48 atoms, and its images lie 10.4 Å apart. In that cell, at one mean-value k-point, away from Γ, VASP relaxed one starting distortion with PBEsol, and then with r²SCAN the lowest that stayed localised. In r²SCAN, at that k-point, the undistorted cell's lowest empty orbital is 56% on S, 34% on Hg and 8% on Zn, counting only what lies within spheres about the atoms, which would miss much of it if it is s-like. The electron's level is the energy of the lowest empty orbital of the distorted, neutral cell.", "A starting distortion around a single atom was calculated for Hg, and for no other element.", "The values leave out spin–orbit coupling.", "The remaining notes are on the crystal's structure and ground state.", "The gap in r²SCAN is typically 20 to 30% too narrow, by our tests."], "structure": {"cell": {"a": 5.544, "c": 11.337}, "sites": [["Mg", "2a", 0, 0, 0], ["Hg", "2b", 0, 0, 0.5], ["Zn", "4d", 0, 0.5, 0.25], ["S", "8i", 0.2406, 0.2406, 0.1358]], "relaxed_in": "r²SCAN", "starting_structure": "a calculated one from the Alexandria database"}, "values": {"trapping_energy_eV": 0.0}, "ground_state": {"method": "r²SCAN", "program": "our DFT code", "energy_above_hull_meV_per_atom": 31, "magnetic_order": "none"}, "notes_on_the_results": {"notes": ["A localised electron is only metastable, and costs 0.57 eV more than a free one at the conduction-band bottom. So the trapping energy is given as 0. Its level lies 0.06 eV below that edge, and the distortion costs 0.63 eV.", "40% of its orbital is on one Hg, with 45% in all on four S nearby. The Hg's 4 bonds to S, of 2.55 Å, lengthen by 0.17 Å.", "These energies already include pydefect's correction for the cell's small size, mostly for the ions' polarisation beyond it. It lowers the electron's energy by 0.14 eV and deepens its level by 0.29 eV, but those parts depend on the supercell, and only the totals belong to the crystal. The correction uses a high-frequency permittivity of 5.5 to 5.6 by axis, and a static permittivity of 9.9."]}, "run_times": {"this_property": ["Our DFT code, r²SCAN single point (8 atoms, 75 k-points): 6 s on 4 vCPUs (AMD EPYC).", "Our DFT code, r²SCAN DFPT Γ-point phonons, permittivity and Born charges with their ground state (8 atoms, 5×5×5 k-mesh, further k-points of its own for the field's response): 35 s on 16 vCPUs (AMD EPYC).", "pydefect, finite-size charge corrections, 2 runs: 3 to 4 s each on 4 vCPUs (AMD EPYC)."]}}